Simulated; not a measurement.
{"formula": "Mn", "space_group": "P4_132", "property": "magnetic moments under pressure", "method": {"name": "r²SCAN, from cells of slightly less and more volume with the shape and atoms relaxed, at 0 K", "program": "dft", "known_error": "In our tests of r²SCAN on three strongly magnetic metals, the net moment's fall with pressure was within 12% of the measured one in two of them, but three times too small in YFe₂, and in 29 crystals whose d ln m/d ln V was 1 or more, another meta-GGA found no magnetic order in half, and typically differed by a factor of two in the rest."}, "notes": ["r²SCAN can give V, Cr or Mn moments that are too large, or that the real metal lacks, and may then make it far too soft. In one test, on ten metals in which a third or more of the atoms were of those elements and had at least 1 μB, three bulk moduli were 24 to 43% below the measured ones, and the rest within 18%.", "The remaining notes are on the crystal's structure and ground state.", "A real form can lie above another if it is made at high pressure or temperature. DFT can also misrank two forms, as r²SCAN puts rutile above anatase, and hcp Co above bcc.", "r²SCAN can give a metal moments that are too large, or that the real one lacks, and can choose the wrong order.", "r²SCAN's large moments on Mn made several metals' volumes over 5% too large in our tests."], "caution": "The crystal's structure or ground state is in some doubt; see the notes after the results.", "values": {"log_moment_slope_with_log_volume": 0.81, "hydrostatic_bulk_modulus_GPa": 68.4}, "measured": ["Measured on Mn (I-43m): bulk modulus 131 GPa (powder, X-ray diffraction in a diamond anvil cell to 42 GPa).", "Measured on Mn (I-43m): bulk modulus 118 GPa (293 K).", "Measured on Mn (α, I-43m): bulk modulus 120 GPa."], "structure": {"cell": {"a": 6.586}, "sites": [["Mn", "8c", 0.0594, 0.0594, 0.0594], ["Mn", "12d", 0.125, 0.1975, 0.4475]], "relaxed_in": "r²SCAN", "starting_structure": "a measured one from the Crystallography Open Database"}, "ground_state": {"method": "r²SCAN", "program": "dft", "energy_above_hull_meV_per_atom": 21, "magnetic_order": "antiferromagnetic"}, "notes_on_the_results": {"notes": ["With 2% less and more volume (steps of 0.02 in ln V), and the shape and atoms relaxed, in the same magnetic order, the pressure changes by +1.41 and −1.33 GPa, which is a bulk modulus of 68.4 GPa.", "The integral of the spin density's size, which is 3.74 μB per atom, changes by −1.68% when squeezed and by +1.58% when stretched, so d ln m/d ln V is 0.81.", "The remaining notes are on the crystal's structure and ground state.", "Its volume ends 13% larger than in the measured structure from which it began, which is beyond the usual error.", "The crystal lies 21 meV per atom above another structure of this formula, in space group Im-3m.", "A non-collinear magnetic order, of which none was calculated, is likely to be lower.", "In its magnetic order, a distortion strains the crystal by up to 0.9% and shifts atoms by up to 0.04 Å, which is averaged out in the structure that is given."]}, "run_times": {"this_property": ["r²SCAN relaxation in a fixed cell, 5 runs (20 atoms, 320 k-points, spin-polarised): from 86 s (1 step) to 2.6 min (3 steps) on 16 vCPUs (AMD EPYC), summing to 10 min."]}}